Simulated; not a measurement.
{"formula": "C13H16S5", "space_group": "P2_1", "property": "relaxed structure and formation energy", "method": {"name": "r²SCAN+rVV10", "program": "dft", "known_error": "On molecular and organic crystals with hydrogen in our tests, none with a Hubbard U, it put 14 formation energies 0.1 eV per atom below their measured enthalpies, and made volumes 5% too small, on average. Its competing phases and elements may have used any of our builds. Put on one zero, their energies agreed within 0.13 meV per atom in nine of ten, but about one magnetic run in fifty ended in another state."}, "notes": ["The hull is built from a list of measured and predicted phases of these elements, in the same method. Most of those were relaxed by a learned potential and then loosely by DFT, which in a few left the potential's cell as it was.", "The formation energy leaves out zero-point energy, which matters with so much hydrogen.", "The cohesive energy is relative to free atoms, and not to free molecules.", "An organic compound can lie far above the hull and still keep, since its bonds change only over high barriers.", "The groups are judged by their atoms' distances, and leave out bonds to metals.", "A label such as C1 counts that element's sites, in the structure's order.", "The formation energy is relative to graphite, H₂ molecules and orthorhombic S₈.", "Our list of phases has no other structure of this formula, so none was compared.", "In a crystal of molecules, the gap in r²SCAN+rVV10 was typically 35 to 45% narrower than by G₀W₀ in our tests."], "values": {"formation_energy_eV_per_atom": 0.002, "energy_above_hull_meV_per_atom": 154, "cohesive_energy_eV_per_atom": 4.5, "band_gap_eV": 2.2, "gap_is_direct": false, "least_direct_gap_eV": 2.22, "density_g_per_cm3": 1.54, "volume_Å3_per_atom": 10.56, "magnetic_order": "none", "covalent_groups_of_non_metals_per_formula_unit": {"C13H16S5": 1}, "dimensions_of_bonding": 0, "is_polar": true, "nearest_neighbours_Å": {"C–H": 1.09, "C–C": 1.36, "C–S": 1.66}, "neighbours": {"C1": "3 C (2 at 1.53 and 1 at 1.55 Å) and 1 S at 1.88 Å", "C2 and C11": "1 H at 1.09 to 1.10 Å and 3 C at 1.53 to 1.58 Å", "C3, C5 and C7": "3 H at 1.09 Å and 1 C at 1.52 to 1.53 Å", "C4 and C10": "1 C at 1.36 Å and 2 S at 1.72 to 1.74 Å", "C6": "4 C at 1.52 to 1.58 Å", "C8 and C13": "2 H at 1.09 to 1.10 Å (107 to 109° apart) and 2 C at 1.53 to 1.55 Å (C–C–C 86 to 113°)", "C9": "1 H at 1.09 Å, 2 C at 1.55 Å (C–C–C 116°) and 1 S at 1.84 Å", "C12": "3 S (1 at 1.66 and 2 at 1.73 Å)", "H1, H2, H3, H4, H5, H6, H7, H8, H9, H10, H11, H12, H13, H14, H15 and H16": "1 C at 1.09 to 1.10 Å", "S1, S2, S3 and S4": "2 C at 1.72 to 1.88 Å (97 to 105° apart)", "S5": "1 C at 1.66 Å"}, "lowest_mixture_of_other_formulas": [{"formula": "CH4", "space_group": "I-43m", "share_of_atoms": 0.588, "formation_energy_eV_per_atom": -0.258, "structure_is_from": "the Materials Project"}, {"formula": "C", "share_of_atoms": 0.265}, {"formula": "S", "share_of_atoms": 0.147}], "energy_above_that_mixture_meV_per_atom": 154}, "structure": {"cell": {"a": 7.112, "b": 9.367, "c": 11.226, "beta": 106.26}, "sites": [["C", "2a", 0.0601, 0, 0.2399], ["C", "2a", 0.0736, 0.0147, 0.3779], ["C", "2a", 0.0961, 0.3925, 0.825], ["C", "2a", 0.1567, 0.2698, 0.1535], ["C", "2a", 0.1603, 0.8905, 0.5864], ["C", "2a", 0.2018, 0.8942, 0.4601], ["C", "2a", 0.2052, 0.7402, 0.4177], ["C", "2a", 0.2385, 0.1205, 0.4418], ["C", "2a", 0.2623, 0.9594, 0.2233], ["C", "2a", 0.307, 0.2126, 0.1161], ["C", "2a", 0.3786, 0.9918, 0.4596], ["C", "2a", 0.395, 0.482, 0.1538], ["C", "2a", 0.4393, 0.9759, 0.3398], ["H", "2a", 0.0121, 0.8507, 0.5763], ["H", "2a", 0.0727, 0.5314, 0.6105], ["H", "2a", 0.0648, 0.6873, 0.4085], ["H", "2a", 0.0721, 0.2899, 0.7773], ["H", "2a", 0.0915, 0.3762, 0.9204], ["H", "2a", 0.1749, 0.9939, 0.6326], ["H", "2a", 0.2222, 0.1625, 0.5287], ["H", "2a", 0.2428, 0.4298, 0.8271], ["H", "2a", 0.2439, 0.7264, 0.3312], ["H", "2a", 0.2517, 0.8466, 0.1971], ["H", "2a", 0.2611, 0.8171, 0.6484], ["H", "2a", 0.2672, 0.2089, 0.386], ["H", "2a", 0.3151, 0.6823, 0.489], ["H", "2a", 0.466, 0.3828, 0.6565], ["H", "2a", 0.5057, 0.9885, 0.5415], ["H", "2a", 0.4748, 0.5701, 0.67], ["S", "2a", 0.0446, 0.6718, 0.8384], ["S", "2a", 0.1767, 0.4509, 0.1897], ["S", "2a", 0.3146, 0.032, 0.0838], ["S", "2a", 0.4925, 0.3292, 0.109], ["S", "2a", 0.4977, 0.1402, 0.837]], "relaxed_in": "r²SCAN+rVV10", "before_relaxation": {"source": "a measured one from the Crystallography Open Database", "space_group": "P2_1", "cell": {"a": 7.232, "b": 9.364, "c": 11.396, "beta": 106.41}, "sites": [["C", "2a", 0.0603, 0, 0.239], ["C", "2a", 0.0732, 0.016, 0.3747], ["C", "2a", 0.0963, 0.3935, 0.8252], ["C", "2a", 0.1599, 0.2666, 0.1511], ["C", "2a", 0.1617, 0.896, 0.5832], ["C", "2a", 0.2012, 0.8968, 0.4576], ["C", "2a", 0.2031, 0.741, 0.4182], ["C", "2a", 0.2375, 0.1226, 0.437], ["C", "2a", 0.2584, 0.9572, 0.222], ["C", "2a", 0.3052, 0.208, 0.1149], ["C", "2a", 0.3746, 0.9938, 0.4547], ["C", "2a", 0.3974, 0.477, 0.1523], ["C", "2a", 0.4332, 0.976, 0.3368], ["H", "2a", 0.024, 0.8516, 0.58], ["H", "2a", 0.055, 0.5316, 0.611], ["H", "2a", 0.078, 0.6936, 0.411], ["H", "2a", 0.085, 0.2966, 0.783], ["H", "2a", 0.089, 0.3746, 0.915], ["H", "2a", 0.162, 0.9896, 0.614], ["H", "2a", 0.226, 0.1606, 0.516], ["H", "2a", 0.23, 0.4236, 0.824], ["H", "2a", 0.235, 0.7326, 0.339], ["H", "2a", 0.242, 0.8486, 0.189], ["H", "2a", 0.252, 0.8326, 0.643], ["H", "2a", 0.264, 0.1976, 0.39], ["H", "2a", 0.306, 0.6906, 0.479], ["H", "2a", 0.49, 0.3996, 0.656], ["H", "2a", 0.493, 0.9896, 0.527], ["H", "2a", 0.494, 0.5646, 0.673], ["S", "2a", 0.0408, 0.6712, 0.8394], ["S", "2a", 0.182, 0.4487, 0.1871], ["S", "2a", 0.3102, 0.0263, 0.0841], ["S", "2a", 0.4922, 0.3224, 0.1089], ["S", "2a", 0.4958, 0.1343, 0.8385]]}}, "measured": ["Measured at 120 K: a = 7.232 Å, b = 9.364 Å, c = 11.396 Å and β = 106.41° (Griffiths et al., Organic & biomolecular chemistry, 2005; COD 7150070). The relaxed volume is 3.0% smaller. In the measured cell, the relaxed fractional coordinates put every atom but H within 0.08 Å of its measured place, and every H within 0.25 Å. A measured place of H is often rough, above all where it was found with X-rays, which hardly see H and put it too near the atom that it is bonded to."], "notes_on_the_results": {"notes": ["DFT reaches this structure both by itself and after a learned potential has taken the relaxation's first steps. No distortion of lower symmetry was looked for, except any that an order of spins or orbitals brings, so the crystal may be unstable against one.", "The strongest bonds, judged by their lengths, form separate C₁₃H₁₆S₅ groups, and the shortest contact between those is H–H at 2.29 Å. Between atoms other than H it is S–S at 3.44 Å.", "No moments survive from a start with parallel spins.", "The band gap is indirect, from a point near k = (0.25, 0, −0.51) to the zone-boundary point k = (0.5, 0, 0). The least direct gap lies at a point near k = (0.25, 0, −0.51). Here k is in the reciprocal axes of the conventional cell."]}, "run_times": {"relaxation_and_ground_state": ["The learned potential PET-MAD, first guess at the structure, which DFT may not use (68 atoms): 47 s on 4 vCPUs (AMD EPYC).", "r²SCAN+rVV10 single point, 2 runs (68 atoms, spin-polarised): 21 s (12 k-points) and 22 s (16 k-points) on 16 vCPUs (AMD EPYC).", "r²SCAN+rVV10 relaxation, 4 runs (68 atoms): from 18 s (12 k-points, 3 steps) to 34 s (60 k-points, 2 steps) on 16 vCPUs (AMD EPYC), summing to 1.8 min.", "r²SCAN+rVV10 single point with band energies, 2 runs (68 atoms, 16 k-points): 26 s (bands at 18 k-points) and 35 s (bands at 48 k-points) on 16 vCPUs (AMD EPYC).", "Together these used 59 vCPU-minutes."]}}